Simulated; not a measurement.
{"formula": "RbI", "space_group": "Fm-3m", "property": "quasiparticle band gap", "method": {"name": "G₀W₀ from r²SCAN, without phonons or spin–orbit coupling, but for the values that name the coupling", "program": "dft", "known_error": "In our tests on 16 semiconductors with heavy atoms, none an oxide, G₀W₀ from r²SCAN missed the measured band gap by 0.2 eV on average without spin–orbit coupling, and by 0.13 with it."}, "notes": ["For the gap with spin–orbit coupling, each band edge is moved as the coupling moves it in r²SCAN.", "Excitons absorb light below this gap: in our calculations on halides by 0.1 eV in a network with a narrow gap, as in PbI₂, and by 0.5 to 2.3 eV where the gap is wide or the complexes are separate, as in NaCl, LiF and Cs₂TiBr₆.", "The DFT code gives the quasiparticle levels, and our own scripts extrapolate them in plane waves and k-points and interpolate them onto a denser mesh of k-points."], "structure": {"cell": {"a": 7.302}, "sites": [["Rb", "4a", 0, 0, 0], ["I", "4b", 0.5, 0.5, 0.5]], "relaxed_in": "r²SCAN+rVV10", "starting_structure": "a measured one from the Crystallography Open Database"}, "values": {"band_gap_eV": 6.51, "gap_type": "direct", "valence_top_at": "Γ", "conduction_bottom_at": "Γ", "least_direct_gap_eV": 6.51, "numerical_error_eV": 0.05, "quasiparticle_weight_at_valence_top": 0.82, "quasiparticle_weight_at_conduction_bottom": 0.86, "gap_between_the_same_states_in_r²SCAN_eV": 4.54, "gap_between_the_same_states_with_bare_exchange_eV": 10.6, "band_gap_with_spin_orbit_eV": 6.2, "least_direct_gap_with_spin_orbit_eV": 6.2}, "measured": ["The measured band gap is 6.2 eV, at 300 K, taken here to be of the form with space group Fm-3m (quoted by Mishra and Makov, Materials, 2022).", "A measured gap includes the effects of vibrations and of spin–orbit coupling, which usually narrow it, and an optical one is lower again by the exciton's binding. Where the gap is indirect, a value that isn't said to be direct or indirect may be the lowest direct gap.", "Measured: band gap 6.3 eV (rock salt, mostly low-temperature values).", "Measured: band gap 5.8 eV.", "Measured: band gap 6.15 eV (NaCl structure).", "Measured: band gap 6.1 eV (rocksalt)."], "ground_state": {"method": "r²SCAN+rVV10", "program": "dft", "energy_above_hull_meV_per_atom": 0, "band_gap_eV": 4.43, "band_gap_with_spin_orbit_eV": 4.12, "magnetic_order": "none"}, "notes_on_the_results": {"notes": ["G₀W₀ starts from r²SCAN without rVV10, whose gap on this structure is 4.54 eV.", "On 64 k-points, with the screening and the empty bands cut off at 100 eV, G₀W₀'s gap is an unconverged 6.34 eV. Extrapolating the mesh, from 27 and 64 points, changes that by −0.01 eV. Extrapolating the basis, by runs with harder PAW files and cutoffs of up to 400 eV on a coarser mesh, and by a remainder that is fitted to higher cutoffs in small cells, changes it by +0.17 eV. The numerical error is about ±0.05 eV, mostly from the basis.", "The paper that quotes that gap has it only as the heading of a column, which also lists two silver halides' gaps at about the values that optical absorption gives at 4.2 K (Joesten, thesis, 1966)."]}, "run_times": {"this_property": ["G₀W₀@r²SCAN quasiparticle energies with their ground state, 6 runs (2 atoms): from 5 s (3×3×3 k-mesh, 234 bands, 100 eV screening cutoff) to 32 s (2×2×2 k-mesh, 1,781 bands, 400 eV screening cutoff) on 4 vCPUs (Intel Xeon), summing to 70 s.", "r²SCAN+rVV10 single point with band energies (2 atoms, 5×5×5 k-mesh, bands at 3 k-points): 3 s on 4 vCPUs (Intel Xeon 6975P-C).", "r²SCAN single point, 2 runs (2 atoms): 3 s (5×5×5 k-mesh) and 4 s (7×7×7 k-mesh) on 4 vCPUs (Intel Xeon 6975P-C).", "r²SCAN single point with band energies, 2 runs (2 atoms, 5×5×5 k-mesh): 4 s (bands at 29 k-points) and 4 s (bands at 2 k-points) on 4 vCPUs (Intel Xeon).", "r²SCAN+SOC single point with band energies (2 atoms, 5×5×5 k-mesh, with a search for the band edges over many further k-points): 5 s on 4 vCPUs (Intel Xeon 6975P-C).", "Together these used 6.2 vCPU-minutes."]}}